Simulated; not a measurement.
{"formula": "Y4Rh3Zn", "space_group": "Pmmm", "property": "surface energy and work function", "of": {"face": "(0 0 1)", "terminations": ["YRh, with YRh at 2.39 Å and YZn at 4.87 Å beneath it as cut", "YRh, with YZn at 2.48 Å beneath it as cut"]}, "method": {"name": "r²SCAN on a slab", "program": "dft", "known_error": "In our r²SCAN tests, work functions were 0.2 eV too low on average and up to 0.7 (37 faces of 16 crystals), and five elements' mean surface energies within 21% of measurement; compounds' are untested."}, "notes": ["The surface stress is rough: in our test on one face of a metal, it went from 0.8 to 1.9 N/m with the mesh and the thickness.", "The cut breaks 23.7 Y–Rh (2.93 to 2.97 Å), 11.9 Rh–Rh (3.44 Å) and 11.9 Y–Y (3.40 Å) bonds per nm², for the two new faces together.", "The slab's two sides differ, so its energy and stress are their means, and any pair of numbers is in the order of the terminations.", "The slab is bare and stoichiometric. A learned potential (PET-OMat) chose its cut and starting positions, from which r²SCAN relaxed it, with its middle held. A reconstruction may have been missed, and no other thickness was tried."], "structure": {"cell": {"a": 3.454, "b": 4.879, "c": 9.734}, "sites": [["Y", "1a", 0, 0, 0], ["Y", "1c", 0, 0, 0.5], ["Y", "2r", 0, 0.5, 0.2427], ["Rh", "1f", 0.5, 0.5, 0], ["Rh", "2s", 0.5, 0, 0.2486], ["Zn", "1h", 0.5, 0.5, 0.5]], "relaxed_in": "r²SCAN", "starting_structure": "a guess, made by putting other elements into another crystal's structure, and relaxing or resizing it with learned potentials", "slab": {"atoms": 16, "thickness_A": 19.5, "surface_cell": {"a": 3.45, "b": 4.88, "gamma": 90.0}}}, "values": {"mean_surface_energy_J_per_m2": 1.36, "work_function_eV": [3.44, 3.16], "mean_tensile_surface_stress_averaged_over_directions_N_per_m": 1.9, "outer_atoms_move_out_from_slab_middle_A": [{"Y": 0.03, "Rh": -0.21}, {"Rh": -0.35, "Y": 0.13}]}, "ground_state": {"method": "r²SCAN", "program": "dft", "energy_above_hull_meV_per_atom": 18, "magnetic_order": "none"}, "notes_on_the_results": {"notes": ["Another cut of this face gives 1.28 J/m², as the mean of its two sides."]}, "run_times": {"this_property": ["The learned potential PET-OMat, first guess at the structure, which DFT may not use (8 atoms): 10 s on 4 vCPUs (AMD EPYC).", "The learned potential PET-OMat, screening and relaxations of candidate slabs, 3 runs (at most 112 atoms): from 27 s (1 face) to 3.1 min (12 faces) on 16 vCPUs, summing to 4.4 min.", "r²SCAN relaxation in a fixed cell, 6 runs (cell with vacuum): from 18 s (16 atoms, 88 k-points, 4 steps) to 3.7 min (48 atoms, 24 k-points, 5 steps) on 16 vCPUs, summing to 9.2 min.", "r²SCAN single point, 10 runs: from 13 s (8 atoms, 1,344 k-points) to 3.9 min (48 atoms, 40 k-points, cell with vacuum) on 16 vCPUs, summing to 8.9 min.", "Together these used 6.0 vCPU-hours.", "These runs were for 6 cuts of its faces together."]}}